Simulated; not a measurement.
{"formula": "Cs4Rb2BiSb", "space_group": "P-6m2", "property": "effective masses", "method": {"name": "r²SCAN+rVV10 without spin–orbit coupling or phonons, as the bare bands' conductivity masses, averaged over each edge's carriers at 300 K", "program": "The DFT code and BoltzTraP2 26.3.1"}, "notes": ["A carrier's mass is the harmonic mean over directions.", "The distance to the next band is the least at one k-point, among the states within 0.1 eV of the edge.", "Spin–orbit coupling on its heavy atoms can change the masses markedly.", "The remaining notes are on the crystal's structure and ground state.", "The ground state's two gaps alone don't show whether spin–orbit coupling has inverted the bands.", "Without spin–orbit coupling, the gap in r²SCAN+rVV10 of a compound of Pb, Bi or Po can be far wider than the real one, as it is in PbTe and Bi₂Te₃.", "With spin–orbit coupling a gap in r²SCAN+rVV10 is usually too narrow, unless the bands are inverted, so it needn't be nearer the real one than the gap without."], "caution": "Some of these results are doubtful; see the notes after them.", "structure": {"cell": {"a": 6.412, "c": 11.832}, "sites": [["Cs", "2g", 0, 0, 0.336], ["Cs", "2h", "1/3", "2/3", 0.1677], ["Rb", "1e", "2/3", "1/3", 0], ["Rb", "1f", "2/3", "1/3", 0.5], ["Bi", "1a", 0, 0, 0], ["Sb", "1d", "1/3", "2/3", 0.5]], "relaxed_in": "r²SCAN+rVV10", "starting_structure": "a calculated one from the Open Quantum Materials Database"}, "values": {"electron_mass_mₑ": 0.19, "electron_masses_by_direction_mₑ": {"in the ab plane": 0.2, "along c": 0.17}, "electron_density_of_states_mass_mₑ": 0.18, "effective_density_of_conduction_states_at_300_K_per_cm3": 1.9e+18, "conduction_bottom_at": "Γ", "distance_to_the_next_conduction_band_eV": 1.63, "hole_mass_mₑ": 1.8, "hole_masses_by_direction_mₑ": {"in the ab plane": 1.6, "along c": 2.1}, "hole_density_of_states_mass_mₑ": 3.3, "effective_density_of_valence_states_at_300_K_per_cm3": 1.5e+20, "valence_top_at": "M", "distance_to_the_next_valence_band_eV": 0.03}, "ground_state": {"method": "r²SCAN+rVV10", "program": "dft", "energy_above_hull_meV_per_atom": 16, "magnetic_order": "none"}, "notes_on_the_results": {"notes": ["Spin–orbit coupling may invert these bands, which would make these masses false."], "on_the_method": {"known_error": "Spin–orbit coupling takes much of this crystal's gap, so these masses can be far off, which our tests don't cover."}}, "run_times": {"this_property": ["r²SCAN+rVV10 single point with band energies, 2 runs (8 atoms, 75 k-points): 21 s (bands at 24 k-points) and 22 s (bands at 13 k-points) on 4 vCPUs (Intel Xeon).", "r²SCAN+rVV10 single point with band energies, 4 runs (8 atoms, 75 k-points): from 10 s (bands at 49 k-points) to 44 s (bands at 320 k-points) on 16 vCPUs, summing to 2.2 min.", "BoltzTraP2, band interpolation and Boltzmann transport (8 atoms, 5 bands, 179 irreducible k-points): 9 s on 4 vCPUs (AMD EPYC).", "Together these used 38 vCPU-minutes."]}}